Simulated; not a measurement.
{"formula": "ZrPd15In4", "space_group": "P4/mmm", "property": "relaxed structure and formation energy", "method": {"name": "r²SCAN", "program": "dft", "known_error": "On alloys and other crystals with few anions or none in our tests, it missed measured formation enthalpies by 0.05 eV per atom and volumes by 1.5% on average. Its competing phases and elements may have used any of our builds. Put on one zero, their energies agreed within 0.13 meV per atom in nine of ten, but about one magnetic run in fifty ended in another state."}, "notes": ["A learned potential took the relaxation's first steps, and DFT finished it. No distortion of lower symmetry was looked for, except any that an order of spins or orbitals brings, so the crystal may be unstable against one.", "The hull is built from a list of measured and predicted phases of these elements, in the same method. Most of those were relaxed by a learned potential and then loosely by DFT, which in a few left the potential's cell as it was.", "In our tests the cohesive energies of 22 transition metals missed by 0.4 eV per atom on average, and a compound carries its elements' errors in proportion.", "The states at the Fermi level are averaged over about 0.1 eV.", "A label such as Pd1 counts that element's sites, in the structure's order.", "The formation energy is relative to ω-Zr (lower in r²SCAN than its usual form), fcc Pd (ferromagnetic in r²SCAN, unlike the real metal; the moments lower that metal by about 10 meV per Pd atom) and tetragonal In.", "Our list of phases has no other structure of this formula, so none was compared."], "structure": {"cell": {"a": 3.997, "c": 20.023}, "sites": [["Zr", "1a", 0, 0, 0], ["Pd", "1c", 0.5, 0.5, 0], ["Pd", "2e", 0, 0.5, 0.5], ["Pd", "2h", 0.5, 0.5, 0.1984], ["Pd", "2h", 0.5, 0.5, 0.4], ["Pd", "4i", 0, 0.5, 0.0984], ["Pd", "4i", 0, 0.5, 0.2998], ["In", "2g", 0, 0, 0.2015], ["In", "2g", 0, 0, 0.4]], "relaxed_in": "r²SCAN", "before_relaxation": {"source": "a calculated one from the Alexandria database", "space_group": "P4/mmm", "cell": {"a": 4.038, "c": 20.199}, "sites": [["Zr", "1a", 0, 0, 0], ["Pd", "1c", 0.5, 0.5, 0], ["Pd", "2e", 0, 0.5, 0.5], ["Pd", "2h", 0.5, 0.5, 0.1985], ["Pd", "2h", 0.5, 0.5, 0.4003], ["Pd", "4i", 0, 0.5, 0.0984], ["Pd", "4i", 0, 0.5, 0.2999], ["In", "2g", 0, 0, 0.2015], ["In", "2g", 0, 0, 0.3998]]}}, "values": {"formation_energy_eV_per_atom": -0.564, "energy_above_hull_meV_per_atom": 19, "cohesive_energy_eV_per_atom": 4.4, "band_gap_eV": 0.0, "states_at_fermi_level_per_eV_per_atom": 0.59, "unenhanced_sommerfeld_coefficient_mJ_per_K2_per_mol_of_atoms": 1.38, "density_g_per_cm3": 11.14, "volume_Å3_per_atom": 16.0, "magnetic_order": "none", "dimensions_of_bonding": 3, "is_polar": false, "nearest_neighbours_Å": {"Pd–In": 2.81, "Pd–Pd": 2.81, "Zr–Pd": 2.81}, "neighbours": {"Zr": "12 Pd (8 at 2.81 and 4 at 2.83 Å) [cuboctahedron]", "Pd1": "8 Pd at 2.81 Å and 4 Zr at 2.83 Å [cuboctahedron]", "Pd2, Pd3, Pd4 and Pd6": "8 Pd at 2.83 to 2.85 Å and 4 In at 2.81 to 2.83 Å [cuboctahedron]", "Pd5": "2 Zr at 2.81 Å, 8 Pd (2 at 2.81 and 6 at 2.83 Å) and 2 In at 2.87 Å [cuboctahedron]", "In1 and In2": "12 Pd at 2.81 to 2.87 Å [cuboctahedron]"}, "shortest_distances_of_other_pairs_Å": {"In–In": 3.97, "Zr–Zr": 4.0}, "lowest_mixture_of_other_formulas": [{"formula": "Pd3In", "space_group": "I4/mmm", "share_of_atoms": 0.6, "formation_energy_eV_per_atom": -0.503, "structure_is_from": "the Materials Project"}, {"formula": "ZrPd6In", "space_group": "P4/mmm", "share_of_atoms": 0.4, "formation_energy_eV_per_atom": -0.705, "structure_is_from": "Alexandria"}], "energy_above_that_mixture_meV_per_atom": 19}, "notes_on_the_results": {"notes": ["The relaxed crystal is itself among the listed phases, one from Alexandria.", "No lower state came from starting with parallel spins."]}, "run_times": {"relaxation_and_ground_state": ["The learned potential PET-MAD, first guess at the structure, which DFT may not use (20 atoms): 21 s on 4 vCPUs (Intel Xeon).", "r²SCAN single point, 4 runs (20 atoms): from 34 s (98 k-points, light settings) to 66 s (98 k-points, spin-polarised, light settings) on 4 vCPUs (Intel Xeon), summing to 3.4 min.", "r²SCAN single point (20 atoms, 676 k-points): 52 s on 16 vCPUs (Intel Xeon).", "r²SCAN relaxation, 2 runs (20 atoms, 4 steps): 16 s (128 k-points) and 38 s (676 k-points) on 16 vCPUs (AMD EPYC).", "r²SCAN single point with band energies (20 atoms, 144 k-points, bands at 96 k-points): 18 s on 16 vCPUs (AMD EPYC).", "Together these used 48 vCPU-minutes."]}}